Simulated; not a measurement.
{"formula": "Ti3Nb3Au2", "space_group": "R32", "property": "relaxed structure and formation energy", "method": {"name": "r²SCAN", "program": "our DFT code", "known_error": "On alloys and other crystals with few anions or none in our tests, it missed measured formation enthalpies by 0.05 eV per atom and volumes by 1.5% on average. Its competing phases and elements may have used any of our builds. Put on one zero, their energies agreed within 0.13 meV per atom in nine of ten, but about one magnetic run in fifty ended in another state."}, "notes": ["A learned potential took the relaxation's first steps, and DFT finished it. No distortion of lower symmetry was looked for, except any that an order of spins or orbitals brings, so the crystal may be unstable against one.", "The values with spin–orbit coupling rest on a further run, with no atom moved. All the others leave it out. In our tests on six compounds, our DFT code and VASP differed by 0.01 eV per atom on average in the coupling's effect on the formation energy.", "The hull is built from a list of measured and predicted phases of these elements, in the same method. Most of those were relaxed by a learned potential and then loosely by DFT, which in a few left the potential's cell as it was.", "In our tests the cohesive energies of 22 transition metals missed by 0.4 eV per atom on average, and a compound carries its elements' errors in proportion.", "The states at the Fermi level are averaged over about 0.1 eV.", "The formation energy is relative to ω-Ti (lower in r²SCAN than its usual form), bcc Nb and fcc Au.", "Our list of phases has no other structure of this formula, so none was compared."], "structure": {"cell": {"a": 7.263, "c": 8.964}, "sites": [["Ti", "9d", 0.2527, 0, 0], ["Nb", "9e", 0.7559, 0, 0.5], ["Au", "6c", 0, 0, 0.24]], "relaxed_in": "r²SCAN", "before_relaxation": {"source": "a guess, made by putting other elements into another crystal's structure, and relaxing or resizing it with learned potentials", "space_group": "R32", "cell": {"a": 7.282, "c": 8.936}, "sites": [["Ti", "9d", 0.2534, 0, 0], ["Nb", "9e", 0.7557, 0, 0.5], ["Au", "6c", 0, 0, 0.2416]]}}, "values": {"formation_energy_eV_per_atom": -0.301, "energy_above_hull_meV_per_atom": 0, "cohesive_energy_eV_per_atom": 5.32, "band_gap_eV": 0.0, "states_at_fermi_level_per_eV_per_atom": 0.54, "unenhanced_sommerfeld_coefficient_mJ_per_K2_per_mol_of_atoms": 1.27, "density_g_per_cm3": 9.93, "volume_Å3_per_atom": 17.06, "magnetic_order": "none", "formation_energy_with_spin_orbit_eV_per_atom": -0.335, "band_gap_with_spin_orbit_eV": 0.0, "states_at_fermi_level_with_spin_orbit_per_eV_per_atom": 0.54, "dimensions_of_bonding": 3, "is_polar": false, "nearest_neighbours_Å": {"Ti–Nb": 2.57, "Ti–Au": 2.83}, "neighbours": {"Ti": "6 Nb (2 at 2.57, 2 at 3.12 and 2 at 3.19 Å), 4 Au (2 at 2.83 and 2 at 2.88 Å) and 4 Ti (2 at 3.16 and 2 at 3.18 Å)", "Nb": "6 Ti (2 at 2.57, 2 at 3.12 and 2 at 3.19 Å), 4 Au (2 at 2.88 and 2 at 2.93 Å) and 4 Nb (2 at 3.07 and 2 at 3.19 Å)", "Au": "6 Ti (3 at 2.83 and 3 at 2.88 Å) and 6 Nb (3 at 2.88 and 3 at 2.93 Å) [icosahedron]"}, "lowest_mixture_of_other_formulas": [{"formula": "TiNb2Au", "space_group": "Ama2", "share_of_atoms": 0.5, "formation_energy_eV_per_atom": -0.247, "structure_is_from": "our own calculations"}, {"formula": "Ti2NbAu", "space_group": "Ama2", "share_of_atoms": 0.5, "formation_energy_eV_per_atom": -0.33, "structure_is_from": "our own calculations"}], "energy_above_that_mixture_meV_per_atom": -12}, "notes_on_the_results": {"notes": ["The relaxed crystal is itself among the listed phases, one built by analogy with a form of Ti₃Nb₃Pt₂.", "No lower state came from starting with parallel or opposed spins."]}, "run_times": {"relaxation_and_ground_state": ["The learned potential PET-MAD, first guess at the structure, which DFT may not use (8 atoms): 18 s on 4 vCPUs (AMD EPYC).", "Our DFT code, r²SCAN single point, 8 runs: from 9 s (8 atoms, 256 k-points, light settings) to 44 s (16 atoms, 128 k-points, spin-polarised, light settings) on 4 vCPUs (AMD EPYC), summing to 3.3 min.", "Our DFT code, r²SCAN single point, 3 runs (16 atoms, 128 k-points, spin-polarised, light settings): 19 to 24 s each on 16 vCPUs (AMD EPYC), summing to 67 s.", "Our DFT code, r²SCAN relaxation (8 atoms, 250 k-points, 4 steps): 24 s on 4 vCPUs (AMD EPYC).", "Our DFT code, r²SCAN single point with band energies (8 atoms, 500 k-points, bands at 182 k-points): 11 s on 16 vCPUs (AMD EPYC).", "Our DFT code, r²SCAN single point with density of states (8 atoms, 128 k-points, 1,024-point k-mesh for the density of states): 22 s on 4 vCPUs (AMD EPYC).", "Our DFT code, r²SCAN+SOC single point with density of states (8 atoms, 128 k-points, 1,024-point k-mesh for the density of states): 25 s on 16 vCPUs (AMD EPYC).", "Together these used 45 vCPU-minutes."]}}